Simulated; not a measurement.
{"formula": "SmRh3C", "space_group": "Pm-3m", "property": "Seebeck coefficient against doping and temperature", "of": {"carriers": "electrons"}, "method": {"name": "Boltzmann equation at a constant relaxation time, on HSE06's bands without spin–orbit coupling, as our own script fitted them to its levels and r²SCAN's", "program": "Our DFT code and BoltzTraP2 26.3.1", "known_error": "In our tests on five undoped semimetals at 300 K, it had the wrong sign in two, and missed the measured coefficients by 8 to 79 μV/K, while it gave another, Fe₂VAl, a false gap of about 1 eV. In later tests with our DFT code on ScAs and WSi₂, whose bands overlap by over 1 eV, it had the right signs, and missed their small coefficients by up to 7 μV/K. Our only test on a doped crystal whose bands overlap by over 0.1 eV in r²SCAN was Cu₃SbSe₄, which is really a semiconductor, and there it missed measured coefficients by up to 370 μV/K. Those tests were with spin–orbit coupling."}, "notes": ["Each mass is that of one parabolic band with as many electrons and the same conductivity or Seebeck coefficient. Those are of the electrons alone, and count the undoped crystal's own among them.", "While one sign of carrier conducts, the coefficient depends on how the relaxation time changes with energy, and not on its length. The second set of values has scattering in proportion to the density of states, which in doped crystals missed measurements by more, nearly always falling short, and sometimes had the wrong sign. Among undoped semimetals it had the measured sign in CoSi, NbP, NbAs, TaAs and ScAs, but on r²SCAN's bands not in Fe₂VAl.", "Doping only moves the Fermi level in the static crystal's bands, which is crude at 10²¹ per cm³. Phonon drag and polarons are left out, and whether the crystal can be so doped or so heated isn't calculated.", "The remaining notes are on the crystal's structure and ground state.", "Sm is calculated as trivalent, with its 4f electrons held in the core, so their moment and levels are left out. Its PAW file is pslibrary's, regenerated with an added f projector that was set by agreement with VASP."], "caution": "Some of these results are doubtful; see the notes after them.", "values": {"net_doping_per_cm3": [1e+18, 1e+19, 1e+20, 1e+21], "seebeck_coefficient_microvolt_per_K": {"300 K": [-6, -6, -6, -7], "600 K": [-10, -10, -10, -13], "900 K": [-9, -9, -11, -18]}, "seebeck_coefficient_with_scattering_by_density_of_states_microvolt_per_K": {"300 K": [6, 6, 6, 7], "600 K": [12, 12, 12, 15], "900 K": [14, 14, 15, 22]}, "conductivity_over_relaxation_time_1e18_per_ohm_m_s": {"300 K": [140, 140, 140, 160], "600 K": [140, 140, 140, 160], "900 K": [140, 140, 140, 160]}, "undoped_seebeck_coefficient_microvolt_per_K": {"300 K": -6, "600 K": -10, "900 K": -9}, "undoped_seebeck_coefficient_with_scattering_by_density_of_states_microvolt_per_K": {"300 K": 6, "600 K": 12, "900 K": 14}, "undoped_conductivity_over_relaxation_time_1e18_per_ohm_m_s": {"300 K": 140, "600 K": 140, "900 K": 140}, "undoped_carriers_of_each_sign_per_cm3": {"300 K": 1e+21, "600 K": 1.1e+21, "900 K": 1.1e+21}, "fermi_level_above_the_conduction_band_bottom_eV": {"300 K": [0.32, 0.32, 0.34, 0.46], "600 K": [0.32, 0.32, 0.33, 0.45], "900 K": [0.31, 0.31, 0.32, 0.44]}, "conductivity_mass_in_electron_masses": {"300 K": [0.68, 0.68, 0.69, 0.73], "600 K": [0.69, 0.69, 0.7, 0.75], "900 K": [0.72, 0.72, 0.72, 0.78]}, "seebeck_mass_in_electron_masses": {"300 K": [1.1, 1.1, 1.1, 1.1], "600 K": [1.1, 1.1, 1.1, 1.1], "900 K": [1.1, 1.1, 1.1, 1.2]}, "highest_power_factor_over_relaxation_time_1e10_W_per_m_K2_s": {"300 K": 0.71, "600 K": 2.5, "900 K": 4.8}, "doping_at_that_power_factor_per_cm3": {"300 K": 9e+20, "600 K": 1e+21, "900 K": 1e+21}, "seebeck_coefficient_at_that_power_factor_microvolt_per_K": {"300 K": -7, "600 K": -13, "900 K": -18}, "overlap_of_these_bands_eV": 2.09}, "structure": {"cell": {"a": 4.18}, "sites": [["Sm", "1a", 0, 0, 0], ["Rh", "3c", 0, 0.5, 0.5], ["C", "1b", 0.5, 0.5, 0.5]], "relaxed_in": "r²SCAN", "starting_structure": "a calculated one from the Materials Project"}, "ground_state": {"method": "r²SCAN", "program": "our DFT code", "energy_above_hull_meV_per_atom": 0, "magnetic_order_without_4f_moments": "none"}, "notes_on_the_results": {"notes": ["The bands are r²SCAN's, corrected by a fit to HSE06's own levels at 78 k-points. Near the edges the fit misses a point that is left out of it by about 19 meV, on average.", "The bands have an overlap of 2.09 eV, against an overlap of 1.73 eV in r²SCAN. A narrow gap or an overlap can change much with the method, and these results with it. The 4f electrons of Sm are held in the core. That leaves out their moments, which would scatter the carriers, and their levels, which may lie in the gap and trap them.", "Within 0.3 eV of their bottom, the conduction bands have minima at Γ (one valley, shared by 2 bands). Near the valence band's top the fit misses one of HSE06's own levels by 55 meV.", "These bands leave out spin–orbit coupling, which our DFT code can't give with the PAW files that we made to hold 4f in the core. It would change the coefficient wherever it splits or moves a band's edge, and may well split the electrons', which several bands share. In VASP's r²SCAN, the bands have an overlap of 1.65 eV with it, and an overlap of 1.73 eV without.", "BoltzTraP2 interpolated the bands from 639 k-points that symmetry leaves distinct, and misses further points in and around the overlap by about 3 meV.", "If the real crystal has a gap, even HSE06 may leave it too narrow or closed, since the structure was relaxed without one, which can move the bonds that set it.", "The undoped crystal's own electrons and holes change the coefficient by 10 μV/K or more up to 10²¹ per cm³ at 300 K, up to 10²¹ at 600 K and up to 10²¹ at 900 K, and the second set's often at heavier doping and lower temperature too. Those values hang on the overlap, and on giving electrons and holes the same relaxation time.", "The undoped values hang on the overlap, and the coefficient above all on the assumption that electrons and holes have the same relaxation time. At 300, 600 and 900 K the two sets disagree even in its sign, so the bands alone don't settle it.", "The highest power factor is sought among the dopings of 10¹⁷ to 10²¹ per cm³ that give the coefficient the carriers' own sign, and leave the Fermi level within 0.5 eV of the overlap. At 600 and 900 K it is still rising at one of those limits. At 300, 600 and 900 K its coefficient is under 100 μV/K in size, so the carriers' own conduction of heat would leave a poor thermoelectric."]}, "run_times": {"this_property": ["Our DFT code, r²SCAN single point with band energies, 8 runs (5 atoms, 686 k-points): from 6 s (bands at 10 k-points) to 14 s (bands at 243 k-points) on 4 vCPUs (AMD EPYC), summing to 67 s.", "Gaussian-process model of a hybrid's correction to the bands, 4 runs: 2 to 3 s each on 4 vCPUs (AMD EPYC), summing to 10 s.", "Our DFT code, HSE06 single point with band energies, 3 runs (5 atoms, 5×5×5 k-mesh, light settings): from 1.7 min (bands at 20 k-points) to 2.8 min (bands at 28 k-points) on 16 vCPUs (AMD EPYC), summing to 6.5 min.", "BoltzTraP2, band interpolation and Boltzmann transport (5 atoms, 10 bands, 639 irreducible k-points): 33 s on 4 vCPUs (AMD EPYC).", "BoltzTraP2, band interpolation and search for valleys (5 atoms, 10 bands, 639 irreducible k-points): 27 s on 4 vCPUs (AMD EPYC).", "Together these used 1.9 vCPU-hours."]}}